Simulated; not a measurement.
{"formula": "Mn3CrO8", "space_group": "R-3m", "property": "band gap", "method": {"name": "HSE06, without phonons or spin–orbit coupling", "program": "dft", "known_error": "In our tests on 44 magnetic insulators of 3d metals, HSE06 missed the measured gap, mostly an edge of absorption, by 0.7 eV on average, and was usually too wide."}, "notes": ["The least direct gap is taken within one spin.", "HSE06's band edges were sought on its k-mesh, at points where the ground state's bands lie at or near their edges, and where its own levels pointed to a narrower gap. So a place that symmetry doesn't fix is usually taken from those bands, and is only rough.", "HSE06 can hold up moments and open a false gap in a compound that is really a metal, as many with one d electron or a mixed valence are.", "Coordinates of k are in the reciprocal axes of the conventional cell.", "The remaining notes are on the crystal's structure and ground state.", "r²SCAN+U+rVV10 can choose the wrong magnetic order, or give one to a crystal that really has none."], "caution": "The crystal's structure or ground state is in some doubt; see the notes after the results.", "values": {"band_gap_eV": 2.1, "gap_type": "indirect", "valence_top_at": "near k = (0.25, 0.25, 0)", "conduction_bottom_at": "Γ", "least_direct_gap_eV": 2.32, "least_direct_gap_at": "Γ", "sizes_of_the_largest_moments_within_atomic_spheres_μB": {"Mn": 2.7, "Cr": 1.75}}, "structure": {"cell": {"a": 5.744, "c": 13.197}, "sites": [["Mn", "9d", 0.5, 0, 0.5], ["Cr", "3b", 0, 0, 0.5], ["O", "6c", 0, 0, 0.2384], ["O", "18h", 0.1659, 0.8341, 0.0955]], "relaxed_in": "r²SCAN+U+rVV10 (U = 1.7 eV on Mn and 1 eV on Cr)", "starting_structure": "a calculated one from the Alexandria database"}, "ground_state": {"method": "r²SCAN+U+rVV10", "program": "dft", "energy_above_hull_meV_per_atom": 119, "band_gap_eV": 0.58, "magnetic_order": "ferromagnetic", "kind_of_order_is_decided_in_this_method": false}, "notes_on_the_results": {"notes": ["Both edges belong to the majority spin.", "The remaining notes are on the crystal's structure and ground state.", "Another structure of this formula, one from the Materials Project in space group P6_3mc, lies 44 meV per atom below the crystal.", "The magnetic order is undecided, since the lowest states are too close to rank with confidence.", "The gap depends on the order: in r²SCAN+U+rVV10 and on the same k-points, another state, with opposed spins and no net moment, has a gap that is 0.10 eV wider."]}, "run_times": {"this_property": ["HSE06 single point with band energies (12 atoms, 4×4×4 k-mesh, bands at 1 k-point, spin-polarised): 27 s on 16 vCPUs (AMD EPYC)."]}}